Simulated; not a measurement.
{"formula": "VFe2Ir5", "space_group": "Fmm2", "property": "Bader charges", "method": {"name": "r²SCAN, with Bader's analysis of the density", "program": "our DFT code", "known_error": "In our tests on over 100 crystals, our DFT code's and VASP's mean charges of an element differed by 0.01 e in the median, and by about 0.3 e at most, in perchlorates, where our DFT code's match a calculation with all the electrons."}, "notes": ["Sites are numbered by element in the order of the structure's list, and are given only where an element's atoms differ by 0.05 e or more.", "A Bader charge is not an oxidation state: in a salt it's usually smaller, and in an alloy it also counts how the atoms share the space.", "Our own script averages the atoms' charges, and gives any maximum of the density on a bond between two like atoms of a non-metal or metalloid to those atoms.", "Electrons between the atoms, as in an electride, count as an atom's unless the density has a maximum there.", "The values leave out spin–orbit coupling.", "The remaining notes are on the crystal's structure and ground state.", "r²SCAN puts the magnetic metals Cr, Fe and Co too low in energy beside many of their compounds, so one that has been made can seem unstable, most of all where that element is among its competing phases.", "r²SCAN can give a metal moments that are too large, or that the real one lacks, and can choose the wrong order."], "values": {"mean_charges_e": {"V": 1.32, "Fe": 0.72, "Ir": -0.55}, "charges_of_unlike_sites_e": {"Ir1": -0.38, "Ir2": -0.58, "Ir3": -0.61}, "mean_basin_volumes_Å3": {"V": 8.7, "Fe": 9.6, "Ir": 16.1}}, "structure": {"cell": {"a": 5.444, "b": 8.584, "c": 9.286}, "sites": [["V", "4a", 0, 0, 0], ["Fe", "8c", 0, 0.2471, 0.3278], ["Ir", "4a", 0, 0, 0.4992], ["Ir", "8b", 0.25, 0.25, 0.0783], ["Ir", "8d", 0.249, 0, 0.757]], "relaxed_in": "r²SCAN", "starting_structure": "a calculated one from the Alexandria database"}, "ground_state": {"method": "r²SCAN", "program": "our DFT code", "energy_above_hull_meV_per_atom": 107, "magnetic_order": "antiferromagnetic"}, "run_times": {"this_property": ["Our DFT code, r²SCAN single point with Bader charges (16 atoms, 448 k-points, spin-polarised): 2.9 min on 16 vCPUs (Intel Xeon)."]}}